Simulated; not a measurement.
{"formula": "YSc2Au", "space_group": "Cmcm", "property": "relaxed structure and formation energy", "method": {"name": "r²SCAN", "program": "our DFT code", "known_error": "On alloys and other crystals with few anions or none in our tests, it missed measured formation enthalpies by 0.05 eV per atom and volumes by 1.5% on average. Its competing phases and elements may have used any of our builds. Put on one zero, their energies agreed within 0.13 meV per atom in nine of ten, but about one magnetic run in fifty ended in another state."}, "notes": ["A learned potential took the relaxation's first steps, and DFT finished it. No distortion of lower symmetry was looked for, except any that an order of spins or orbitals brings, so the crystal may be unstable against one.", "The values with spin–orbit coupling rest on a further run, with no atom moved and the spins started along c. All the others leave it out. In our tests on six compounds, our DFT code and VASP differed by 0.01 eV per atom on average in the coupling's effect on the formation energy.", "The hull is built from a list of measured and predicted phases of these elements, in the same method. Most of those were relaxed by a learned potential and then loosely by DFT, which in a few left the potential's cell as it was.", "In our tests the cohesive energies of 22 transition metals missed by 0.4 eV per atom on average, and a compound carries its elements' errors in proportion.", "The states at the Fermi level are averaged over about 0.1 eV.", "The formation energy is relative to hcp Y (ferromagnetic in r²SCAN, unlike the real metal; the moments lower that metal by about 40 meV per Y atom), hcp Sc (ferromagnetic in r²SCAN, unlike the real metal; the moments lower that metal by about 40 meV per Sc atom) and fcc Au.", "Our list of phases has no other structure of this formula, so none was compared.", "r²SCAN can give a metal moments that are too large, or that the real one lacks, and can choose the wrong order."], "values": {"formation_energy_eV_per_atom": -0.467, "energy_above_hull_meV_per_atom": 84, "cohesive_energy_eV_per_atom": 4.37, "band_gap_eV": 0.0, "states_at_fermi_level_per_eV_per_atom": 0.85, "unenhanced_sommerfeld_coefficient_mJ_per_K2_per_mol_of_atoms": 2.01, "density_g_per_cm3": 6.33, "volume_Å3_per_atom": 24.66, "magnetic_order": "ferromagnetic", "kind_of_order_is_decided_in_this_method": true, "net_moment_μB_per_formula_unit": 1.49, "formation_energy_with_spin_orbit_eV_per_atom": -0.499, "band_gap_with_spin_orbit_eV": 0.0, "states_at_fermi_level_with_spin_orbit_per_eV_per_atom": 0.86, "dimensions_of_bonding": 3, "is_polar": false, "nearest_neighbours_Å": {"Sc–Au": 2.79, "Y–Au": 3.0}, "neighbours": {"Y": "3 Au (2 at 3.00 and 1 at 3.53 Å, the nearest two 75° apart), 8 Sc (4 at 3.46 and 4 at 3.49 Å) and 2 Y at 3.64 Å", "Sc": "3 Au (2 at 2.79 and 1 at 3.15 Å, the nearest two 81° apart), 6 Sc at 3.34 to 3.64 Å and 4 Y (2 at 3.46 and 2 at 3.49 Å)", "Au": "6 Sc (4 at 2.79 and 2 at 3.15 Å) and 3 Y (2 at 3.00 and 1 at 3.53 Å)"}, "shortest_distances_of_other_pairs_Å": {"Au–Au": 3.64}, "lowest_mixture_of_other_formulas": [{"formula": "YScAu", "space_group": "Pnma", "share_of_atoms": 0.75, "formation_energy_eV_per_atom": -0.734, "structure_is_by_analogy": true}, {"formula": "Sc", "share_of_atoms": 0.25}], "energy_above_that_mixture_meV_per_atom": 84}, "structure": {"cell": {"a": 3.636, "b": 11.843, "c": 9.16}, "sites": [["Y", "4c", 0, 0.0587, 0.25], ["Sc", "8f", 0, 0.3595, 0.0573], ["Au", "4c", 0, 0.7603, 0.25]], "relaxed_in": "r²SCAN", "before_relaxation": {"source": "a calculated one from the Alexandria database", "space_group": "Cmcm", "cell": {"a": 3.553, "b": 11.993, "c": 9.139}, "sites": [["Y", "4c", 0, 0.051, 0.25], ["Sc", "8f", 0, 0.364, 0.0531], ["Au", "4c", 0, 0.758, 0.25]]}}, "run_times": {"relaxation_and_ground_state": ["The learned potential PET-MAD, first guess at the structure, which DFT may not use (8 atoms): 14 s on 4 vCPUs (AMD EPYC).", "Our DFT code, r²SCAN single point, 7 runs (8 atoms): from 13 s (160 k-points, light settings) to 80 s (160 k-points, spin-polarised, light settings) on 4 vCPUs (Intel Xeon), summing to 4.7 min.", "Our DFT code, r²SCAN single point, 13 runs (spin-polarised): from 12 s (16 atoms, 80 k-points, light settings) to 2.2 min (16 atoms, 96 k-points, light settings) on 16 vCPUs, summing to 10 min.", "Our DFT code, r²SCAN relaxation, 6 runs (spin-polarised): from 15 s (8 atoms, 192 k-points, 6 steps) to 3.3 min (32 atoms, 144 k-points, 2 steps) on 16 vCPUs, summing to 7.3 min.", "Our DFT code, r²SCAN single point with band energies (8 atoms, 576 k-points, bands at 209 k-points, spin-polarised): 43 s on 16 vCPUs (Intel Xeon).", "Our DFT code, r²SCAN single point with density of states (8 atoms, 96 k-points, 768-point k-mesh for the density of states, spin-polarised): 22 s on 16 vCPUs (Intel Xeon).", "Our DFT code, r²SCAN+SOC single point with density of states (8 atoms, 96 k-points, 768-point k-mesh for the density of states): 85 s on 16 vCPUs (Intel Xeon).", "Together these used 5.7 vCPU-hours."]}}